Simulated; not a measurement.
{"material": "amorphous Ga₀.₆Zr₀.₄O₁.₄₆N₀.₁₆ on monolayer WSe₂", "family": "amorphous insulators on monolayer channels", "design": {"channel": "WSe2", "host": "Ga", "guest": "Zr", "share": 0.4, "nitrogen": 0.1}, "what": "one periodic stack of amorphous Ga₀.₆Zr₀.₄O₁.₄₆N₀.₁₆ and monolayer WSe₂, with two interfaces", "formula": "Ga30W12Zr20H8N8O77Se24", "method": "A stack is periodic, with one perfect trigonal prismatic sheet of 12 formula units between the two faces of a film of the insulator. The film was melted and quenched alone by the learned potential PET-MAD, with every mass set to 25 u, and four hydrogens on each face, which extra anions balance (two H₂O in an oxide). Restraints kept it within 21 Å, the anions apart, and each hydrogen on an anion near its face. That potential, with D3's dispersion, laid the sheet on the film and set the stack's height. Then r²SCAN+rVV10 relaxed its atoms for up to about eight steps at Γ, and r²SCAN at one other k-point lined up the sheet and the film's middle by the potentials at their atoms. The insulator's edges are medians over 6 cells of the glass alone, which PET-MAD quenched and r²SCAN relaxed. They are from PBE0 with 1/ε∞ of exact exchange, in one snapshot of PET-MAD's zero-point and 300 K vibrations. The sheet is cut from the 2H crystal, as r²SCAN+rVV10 relaxes that. Its edges are the free sheet's in HSE06, each moved as spin–orbit coupling moves r²SCAN's. The code is our DFT code, but for the crystal, the spin–orbit shifts and the glass's ε∞, which are VASP's.", "check_against_measurements": {"summary": "This method failed its check, against 20 barriers for holes by photoemission on MoS₂ and WS₂ of one or more layers. A change of insulator was 1.31 eV off (root mean square), where 0.5 was allowed and predicting no change gives 1.28. The values were 1.0 eV off, and the worst, one each of TiO₂ and ZnO, 2.5 eV. Three changes of channel on silica were 0.95 eV off, against 0.57. Six conduction edges by internal photoemission were from 0.4 eV too low to 1.4 eV too high. These figures are from before hydrogen was tethered to the anions in the melt. The channel's gap, which the barrier for electrons subtracts, is unchecked, as are the density, the permittivity and the bonds.", "properties": {}}, "caveats": ["The barriers rest on the dipoles of the film's faces, which the potential and the assumed amount of hydrogen set, and the standard errors leave that out. The potential feels no long-range field, and nothing keeps a film unpolarised. So a stack's barriers are for the film's middle, between faces whose own can differ by 2 eV. An insulator that is grown on a sheet may meet it quite differently, and its screening of the sheet's gap isn't included.", "A stack has a gap if r²SCAN gives it over 0.3 eV at its one k-point. The others are averaged in, and the mean is unsound if they are the majority.", "By our own rule, a cell is partly crystallised if its cations' strongest Bragg peak is over half a perfect crystal's. Glassy ones have 0.15 to 0.4 of it, and some lie between.", "The hybrid's gaps of these glasses can miss those of real films by about 2 eV either way. Silica's is 9.9 eV against a measured 8.9 (Afanas'ev and Stesmans, 2000).", "The quick quench leaves defects in some films, such as molecules of water, or silicon with under four anions."], "this_stack": {"electron_barrier_ev": 0.886, "hole_barrier_ev": 2.235, "r2scan_gap_at_one_k_point_ev": 2.24}, "mean_of_all_stacks": {"electron_barrier_ev": 0.635, "hole_barrier_ev": 2.481, "percent_with_a_gap": 100.0}, "partly_crystallised": false, "strongest_bragg_peak_of_the_cations": 0.233, "closest_pair_across_without_hydrogen": {"atoms": "Se–O", "angstrom": 3.07}, "hydrogens_on_no_anion": 0, "oxygens_with_two_or_more_hydrogens": 0, "quench_ps": 15.0, "structure_from_learned_potential": {"lattice_angstrom": [[11.424, 0.0, 0.0], [-5.712, 9.894, 0.0], [0.0, 0.0, 24.491]], "sites_fractional": [["W", 0.1642, 0.6879, 0.0789], ["Se", 0.8317, 0.3563, 0.0099], ["Se", 0.8297, 0.3536, 0.146], ["W", 0.3294, 0.0203, 0.0774], ["Se", 0.9959, 0.6873, 0.0123], ["Se", 0.9964, 0.6876, 0.1467], ["W", 0.1619, 0.187, 0.0772], ["Se", 0.8302, 0.8544, 0.0103], ["Se", 0.8289, 0.8545, 0.1461], ["W", 0.3306, 0.5233, 0.0777], ["Se", 0.9963, 0.1885, 0.0097], ["Se", 0.997, 0.1881, 0.1458], ["W", 0.4967, 0.8543, 0.0777], ["Se", 0.1638, 0.5225, 0.0106], ["Se", 0.1638, 0.5211, 0.1465], ["W", 0.4979, 0.3559, 0.0765], ["Se", 0.162, 0.0195, 0.0099], ["Se", 0.1629, 0.0207, 0.1451], ["W", 0.6629, 0.6871, 0.078], ["Se", 0.3292, 0.3549, 0.0094], ["Se", 0.3303, 0.3559, 0.1435], ["W", 0.8304, 0.0217, 0.0779], ["Se", 0.4975, 0.6883, 0.0097], ["Se", 0.4967, 0.6886, 0.1458], ["W", 0.6646, 0.1893, 0.0771], ["Se", 0.329, 0.8532, 0.01], ["Se", 0.3312, 0.8553, 0.1456], ["W", 0.8284, 0.52, 0.0788], ["Se", 0.4964, 0.1872, 0.0092], ["Se", 0.4973, 0.1891, 0.1441], ["W", 0.9956, 0.8544, 0.0786], ["Se", 0.6652, 0.5222, 0.0094], ["Se", 0.6611, 0.5197, 0.1459], ["W", 0.9971, 0.3553, 0.0781], ["Se", 0.664, 0.0213, 0.0098], ["Se", 0.6635, 0.0229, 0.1449], ["O", 0.8533, 0.2668, 0.3981], ["N", 0.2055, 0.3325, 0.8419], ["O", 0.7786, 0.4953, 0.8348], ["O", 0.077, 0.9749, 0.6675], ["O", 0.9956, 0.1746, 0.6688], ["O", 0.3145, 0.1855, 0.2473], ["O", 0.1838, 0.8482, 0.2697], ["Ga", 0.345, 0.1287, 0.6035], ["Ga", 0.0387, 0.2967, 0.3293], ["O", 0.1993, 0.3359, 0.2915], ["Ga", 0.3113, 0.8961, 0.3291], ["O", 0.7152, 0.0364, 0.7015], ["Zr", 0.3472, 0.4546, 0.7727], ["Zr", 0.3189, 0.3499, 0.3686], ["Ga", 0.8209, 0.3874, 0.4445], ["Zr", 0.1241, 0.3857, 0.6662], ["O", 0.614, 0.789, 0.5596], ["O", 0.7715, 0.1343, 0.5887], ["O", 0.4648, 0.0307, 0.2547], ["O", 0.926, 0.3598, 0.6748], ["Ga", 0.3626, 0.8506, 0.5989], ["O", 0.6188, 0.1898, 0.6772], ["Ga", 0.6265, 0.3644, 0.6741], ["O", 0.9947, 0.6395, 0.3345], ["O", 0.3044, 0.4016, 0.6893], ["O", 0.5162, 0.8802, 0.7749], ["Ga", 0.9915, 0.7504, 0.282], ["O", 0.3633, 0.5549, 0.3701], ["Zr", 0.3726, 0.7373, 0.7336], ["O", 0.8183, 0.8098, 0.4887], ["O", 0.7476, 0.7129, 0.762], ["N", 0.2706, 0.9429, 0.6086], ["Ga", 0.9537, 0.6656, 0.8373], ["Ga", 0.9907, 0.2636, 0.4509], ["O", 0.046, 0.7411, 0.6844], ["Zr", 0.8901, 0.1553, 0.7403], ["N", 0.1269, 0.3479, 0.3965], ["N", 0.9329, 0.0418, 0.792], ["O", 0.1404, 0.6085, 0.4488], ["Zr", 0.2522, 0.0552, 0.4247], ["Zr", 0.6684, 0.9479, 0.6188], ["O", 0.9254, 0.1062, 0.3319], ["O", 0.769, 0.4467, 0.7251], ["O", 0.3663, 0.9916, 0.4715], ["O", 0.7444, 0.4096, 0.3773], ["O", 0.2086, 0.1449, 0.3558], ["Zr", 0.9806, 0.5548, 0.706], ["Ga", 0.7729, 0.2591, 0.6317], ["O", 0.2676, 0.4787, 0.4898], ["O", 0.144, 0.4078, 0.5881], ["Ga", 0.0391, 0.0797, 0.6224], ["O", 0.4387, 0.2639, 0.6557], ["Zr", 0.5374, 0.0461, 0.7375], ["O", 0.0723, 0.2175, 0.5079], ["O", 0.346, 0.2798, 0.4412], ["O", 0.4669, 0.8448, 0.6583], ["O", 0.1718, 0.5774, 0.6923], ["O", 0.0228, 0.5758, 0.7862], ["O", 0.8754, 0.5668, 0.4611], ["Zr", 0.9764, 0.0018, 0.4952], ["O", 0.6696, 0.3378, 0.2785], ["O", 0.4653, 0.2271, 0.5455], ["Zr", 0.1097, 0.5198, 0.536], ["Ga", 0.7072, 0.7415, 0.4278], ["Ga", 0.7735, 0.2987, 0.3299], ["Zr", 0.4499, 0.645, 0.5189], ["Zr", 0.1626, 0.9395, 0.735], ["Zr", 0.9795, 0.7205, 0.4074], ["Zr", 0.5491, 0.0976, 0.5039], ["O", 0.2169, 0.1907, 0.5948], ["O", 0.5462, 0.6225, 0.4595], ["Ga", 0.4246, 0.4153, 0.6372], ["Ga", 0.7474, 0.3504, 0.7912], ["O", 0.0097, 0.59, 0.576], ["O", 0.4201, 0.4647, 0.5662], ["Zr", 0.6912, 0.5188, 0.3242], ["Ga", 0.7731, 0.0675, 0.3857], ["O", 0.1824, 0.0765, 0.4975], ["O", 0.6694, 0.8924, 0.2583], ["O", 0.9484, 0.7967, 0.5743], ["Ga", 0.0865, 0.8428, 0.621], ["O", 0.2013, 0.8508, 0.3914], ["O", 0.0243, 0.8258, 0.7915], ["O", 0.0859, 0.7907, 0.4853], ["O", 0.6236, 0.0433, 0.4397], ["Ga", 0.248, 0.7956, 0.4645], ["O", 0.6763, 0.3029, 0.4922], ["Ga", 0.8778, 0.8626, 0.8036], ["Ga", 0.7668, 0.7639, 0.5706], ["O", 0.6906, 0.1125, 0.3259], ["Ga", 0.1168, 0.1691, 0.8031], ["Ga", 0.6377, 0.3953, 0.5469], ["O", 0.5975, 0.5168, 0.6673], ["N", 0.4375, 0.8366, 0.3333], ["O", 0.8994, 0.9908, 0.5732], ["Zr", 0.0807, 0.4369, 0.8196], ["O", 0.3969, 0.0785, 0.3559], ["O", 0.8096, 0.6611, 0.2622], ["O", 0.5261, 0.9722, 0.5642], ["O", 0.076, 0.6887, 0.8897], ["O", 0.5058, 0.4774, 0.8112], ["O", 0.9751, 0.9061, 0.2928], ["Ga", 0.6488, 0.6823, 0.6996], ["O", 0.8792, 0.2973, 0.7924], ["Ga", 0.6817, 0.5876, 0.8224], ["O", 0.9501, 0.38, 0.2959], ["O", 0.594, 0.1882, 0.7914], ["Ga", 0.9246, 0.6534, 0.5295], ["O", 0.4008, 0.7637, 0.4572], ["O", 0.7269, 0.3857, 0.6089], ["O", 0.2786, 0.5816, 0.794], ["Zr", 0.4706, 0.1958, 0.2887], ["Ga", 0.5734, 0.9701, 0.2823], ["Ga", 0.2298, 0.5291, 0.4202], ["O", 0.4873, 0.3723, 0.3322], ["O", 0.4783, 0.6406, 0.7262], ["O", 0.2998, 0.6978, 0.5551], ["O", 0.7281, 0.5812, 0.547], ["Ga", 0.0292, 0.0298, 0.3487], ["O", 0.038, 0.438, 0.8966], ["O", 0.3258, 0.9163, 0.734], ["Zr", 0.2674, 0.2931, 0.518], ["N", 0.7927, 0.6927, 0.3733], ["O", 0.9484, 0.3733, 0.4927], ["O", 0.2242, 0.1157, 0.7698], ["O", 0.887, 0.0728, 0.4427], ["O", 0.7353, 0.8096, 0.6469], ["Ga", 0.5206, 0.8771, 0.4067], ["Zr", 0.7611, 0.8124, 0.299], ["N", 0.6678, 0.8522, 0.3776], ["O", 0.583, 0.6307, 0.2979], ["N", 0.8221, 0.7361, 0.8626], ["Ga", 0.4893, 0.7008, 0.3329], ["O", 0.0327, 0.9408, 0.4126], ["O", 0.102, 0.3199, 0.7544], ["H", 0.33, 0.2406, 0.2151], ["H", 0.9905, 0.4761, 0.3059], ["H", 0.2162, 0.924, 0.2447], ["H", 0.2009, 0.2687, 0.2678], ["H", 0.8166, 0.7557, 0.9026], ["H", 0.0653, 0.7314, 0.9218], ["H", 0.0456, 0.5259, 0.905], ["H", 0.246, 0.3347, 0.8792]]}, "structure_after_r2scan": {"lattice_angstrom": [[11.424, 0.0, 0.0], [-5.712, 9.894, 0.0], [0.0, 0.0, 24.491]], "sites_fractional": [["W", 0.1595, 0.7023, 0.0779], ["Se", 0.8272, 0.3705, 0.009], ["Se", 0.8258, 0.3682, 0.1462], ["W", 0.3255, 0.0356, 0.0769], ["Se", 0.9908, 0.7018, 0.0109], ["Se", 0.9924, 0.7021, 0.1463], ["W", 0.1579, 0.2014, 0.0771], ["Se", 0.8255, 0.8689, 0.0097], ["Se", 0.8256, 0.8689, 0.1462], ["W", 0.326, 0.5376, 0.0773], ["Se", 0.9919, 0.2027, 0.009], ["Se", 0.9928, 0.2026, 0.146], ["W", 0.4931, 0.8696, 0.0774], ["Se", 0.1596, 0.5368, 0.0097], ["Se", 0.1594, 0.536, 0.1462], ["W", 0.493, 0.3696, 0.0764], ["Se", 0.1579, 0.0347, 0.0089], ["Se", 0.1586, 0.0349, 0.1454], ["W", 0.6587, 0.7017, 0.0779], ["Se", 0.3247, 0.3695, 0.0089], ["Se", 0.3259, 0.3703, 0.144], ["W", 0.826, 0.036, 0.0777], ["Se", 0.4932, 0.7031, 0.0092], ["Se", 0.4923, 0.703, 0.1461], ["W", 0.6607, 0.2032, 0.0768], ["Se", 0.3254, 0.8683, 0.0091], ["Se", 0.3262, 0.8695, 0.1452], ["W", 0.8241, 0.5342, 0.0783], ["Se", 0.4929, 0.2021, 0.0085], ["Se", 0.4943, 0.2034, 0.144], ["W", 0.9919, 0.8693, 0.078], ["Se", 0.66, 0.5365, 0.009], ["Se", 0.6567, 0.5338, 0.1461], ["W", 0.9928, 0.3696, 0.0776], ["Se", 0.66, 0.0358, 0.009], ["Se", 0.6597, 0.0372, 0.1454], ["O", 0.8528, 0.2618, 0.3983], ["N", 0.2101, 0.3332, 0.8415], ["O", 0.7807, 0.4913, 0.8345], ["O", 0.0713, 0.9719, 0.6689], ["O", 0.9962, 0.1743, 0.6689], ["O", 0.3221, 0.1918, 0.2461], ["O", 0.1847, 0.8343, 0.2699], ["Ga", 0.3434, 0.128, 0.6038], ["Ga", 0.0413, 0.2934, 0.3292], ["O", 0.2002, 0.3307, 0.2916], ["Ga", 0.3088, 0.8872, 0.3306], ["O", 0.7128, 0.0297, 0.7038], ["Zr", 0.3506, 0.4541, 0.7726], ["Zr", 0.3207, 0.3449, 0.3689], ["Ga", 0.8184, 0.3818, 0.4444], ["Zr", 0.1259, 0.3846, 0.6667], ["O", 0.6121, 0.7869, 0.5593], ["O", 0.7743, 0.1277, 0.5918], ["O", 0.4709, 0.0317, 0.2522], ["O", 0.9284, 0.3612, 0.6728], ["Ga", 0.3609, 0.8533, 0.5995], ["O", 0.6216, 0.1879, 0.6788], ["Ga", 0.627, 0.362, 0.6741], ["O", 0.9956, 0.6337, 0.3346], ["O", 0.306, 0.3998, 0.6896], ["O", 0.5142, 0.8774, 0.7763], ["Ga", 0.9931, 0.7448, 0.2816], ["O", 0.3654, 0.5504, 0.3699], ["Zr", 0.3698, 0.7351, 0.7349], ["O", 0.82, 0.8076, 0.4894], ["O", 0.7513, 0.7117, 0.7616], ["N", 0.2683, 0.9434, 0.6114], ["Ga", 0.9561, 0.6614, 0.8384], ["Ga", 0.9915, 0.2594, 0.45], ["O", 0.0468, 0.7386, 0.6851], ["Zr", 0.8894, 0.1489, 0.7403], ["N", 0.1288, 0.3457, 0.3965], ["N", 0.9369, 0.0394, 0.792], ["O", 0.1412, 0.6056, 0.4493], ["Zr", 0.2489, 0.0418, 0.425], ["Zr", 0.6626, 0.9417, 0.6203], ["O", 0.9289, 0.1028, 0.3326], ["O", 0.7693, 0.4441, 0.7253], ["O", 0.364, 0.9807, 0.4729], ["O", 0.745, 0.4053, 0.3776], ["O", 0.2105, 0.1397, 0.357], ["Zr", 0.9802, 0.5523, 0.7064], ["Ga", 0.7733, 0.2568, 0.6314], ["O", 0.2696, 0.477, 0.49], ["O", 0.1569, 0.4169, 0.5892], ["Ga", 0.0388, 0.0784, 0.6225], ["O", 0.44, 0.263, 0.6553], ["Zr", 0.5364, 0.0439, 0.7391], ["O", 0.0755, 0.2165, 0.5074], ["O", 0.3485, 0.2781, 0.4414], ["O", 0.4617, 0.8383, 0.6577], ["O", 0.1717, 0.5739, 0.694], ["O", 0.0229, 0.5713, 0.7865], ["O", 0.8776, 0.5617, 0.4621], ["Zr", 0.979, 0.0009, 0.4945], ["O", 0.6712, 0.3336, 0.2789], ["O", 0.4595, 0.2236, 0.5442], ["Zr", 0.1035, 0.51, 0.5352], ["Ga", 0.7127, 0.7398, 0.4274], ["Ga", 0.7743, 0.2938, 0.3301], ["Zr", 0.4547, 0.6398, 0.5165], ["Zr", 0.1637, 0.9381, 0.735], ["Zr", 0.9851, 0.7145, 0.4083], ["Zr", 0.5481, 0.0946, 0.5033], ["O", 0.2158, 0.1893, 0.595], ["O", 0.5526, 0.6164, 0.4597], ["Ga", 0.4265, 0.415, 0.6373], ["Ga", 0.7487, 0.3466, 0.7911], ["O", 0.0026, 0.5762, 0.5759], ["O", 0.4235, 0.4607, 0.5655], ["Zr", 0.6923, 0.5142, 0.324], ["Ga", 0.7736, 0.0617, 0.3852], ["O", 0.1837, 0.0721, 0.4974], ["O", 0.6698, 0.8874, 0.2585], ["O", 0.9426, 0.7845, 0.5775], ["Ga", 0.0839, 0.8426, 0.6226], ["O", 0.1974, 0.8481, 0.3905], ["O", 0.0297, 0.824, 0.7926], ["O", 0.0872, 0.7872, 0.4868], ["O", 0.6228, 0.0388, 0.4399], ["Ga", 0.252, 0.7842, 0.4782], ["O", 0.6733, 0.2985, 0.4919], ["Ga", 0.8826, 0.8603, 0.8036], ["Ga", 0.7673, 0.7632, 0.5699], ["O", 0.6922, 0.1075, 0.3258], ["Ga", 0.1206, 0.1691, 0.8031], ["Ga", 0.6331, 0.3915, 0.546], ["O", 0.5989, 0.5153, 0.668], ["N", 0.4395, 0.8334, 0.3328], ["O", 0.9044, 0.9866, 0.5721], ["Zr", 0.081, 0.4327, 0.8198], ["O", 0.3974, 0.0712, 0.355], ["O", 0.8111, 0.6569, 0.2619], ["O", 0.5257, 0.9742, 0.5655], ["O", 0.0745, 0.675, 0.8911], ["O", 0.5102, 0.475, 0.8089], ["O", 0.9771, 0.9005, 0.2931], ["Ga", 0.6492, 0.6806, 0.7001], ["O", 0.8795, 0.2929, 0.7908], ["Ga", 0.6856, 0.5841, 0.8213], ["O", 0.9505, 0.3747, 0.2961], ["O", 0.5946, 0.1845, 0.7934], ["Ga", 0.9214, 0.6468, 0.5308], ["O", 0.4049, 0.7543, 0.4562], ["O", 0.7209, 0.3777, 0.6078], ["O", 0.2795, 0.5801, 0.7946], ["Zr", 0.472, 0.1913, 0.288], ["Ga", 0.5743, 0.9668, 0.2814], ["Ga", 0.2327, 0.5277, 0.4201], ["O", 0.4897, 0.3688, 0.333], ["O", 0.4789, 0.6405, 0.726], ["O", 0.2888, 0.7113, 0.5482], ["O", 0.7251, 0.5767, 0.5466], ["Ga", 0.0318, 0.0249, 0.3484], ["O", 0.0286, 0.4211, 0.8963], ["O", 0.3256, 0.9124, 0.7348], ["Zr", 0.2713, 0.2894, 0.5175], ["N", 0.7968, 0.6892, 0.3733], ["O", 0.9448, 0.3644, 0.4928], ["O", 0.2268, 0.1145, 0.7689], ["O", 0.8866, 0.0685, 0.4427], ["O", 0.7322, 0.8073, 0.6467], ["Ga", 0.5202, 0.874, 0.4064], ["Zr", 0.763, 0.8073, 0.2981], ["N", 0.668, 0.848, 0.3777], ["O", 0.5857, 0.6267, 0.2982], ["N", 0.8256, 0.7316, 0.862], ["Ga", 0.492, 0.6975, 0.3333], ["O", 0.0306, 0.9348, 0.4129], ["O", 0.1025, 0.317, 0.7549], ["H", 0.3406, 0.2595, 0.2185], ["H", 0.9913, 0.4715, 0.3049], ["H", 0.2272, 0.8925, 0.2386], ["H", 0.2011, 0.2634, 0.2677], ["H", 0.8187, 0.749, 0.9021], ["H", 0.1148, 0.7587, 0.9109], ["H", 0.0394, 0.5077, 0.9087], ["H", 0.2479, 0.3357, 0.8793]]}, "definitions": "The barrier for holes is the channel's valence edge less the insulator's, and that for electrons is the insulator's conduction edge less the channel's. By our own rule, the glass's valence edge passes over one filled level for every 20 anions, which in oxides usually puts it 0.2 to 0.7 eV under the highest, and with nitrogen can put it further. Its conduction edge passes over up to as many empty levels that are spread over fewer than ten atoms.", "run_times": ["r²SCAN and HSE06 on the channel in our DFT code, 2 runs (3 to 12 atoms): 24 to 45 s each on 16 vCPUs (AMD EPYC, Intel Xeon).", "melt, quench and vibrations of the glass with PET-MAD, 6 runs (118 atoms): 2,119 to 3,354 s each on 4 vCPUs (AMD EPYC).", "r²SCAN relaxation of the glass in our DFT code, 6 runs (118 atoms): 194 to 654 s each on 16 vCPUs (AMD EPYC).", "levels of the glass in our DFT code, once with HSE06 and twice with dielectric-dependent PBE0, 6 runs (118 atoms): 356 to 758 s each on 16 vCPUs (AMD EPYC, Intel Xeon).", "melt and quench of the film with PET-MAD, 16 runs (143 atoms): 2,160 to 3,757 s each on 4 vCPUs (AMD EPYC).", "relaxation of the sheet on the film with PET-MAD and D3, 16 runs (179 atoms): 588 to 1,234 s each on 4 vCPUs (AMD EPYC).", "r²SCAN+rVV10 relaxation of the stack in our DFT code, 16 runs (179 atoms): 93 to 148 s each on 16 vCPUs (AMD EPYC, Intel Xeon)."]}